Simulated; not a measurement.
{"case": "Sb in place of Si at the interface of WSi₂(110) on Si(111)", "method": "The results below are calculated by density functional theory, and not measured. Each follows the name of its functional. The learned potential PET-MAD relaxed 233 starting structures. From its lowest and displacements of the best, r²SCAN in our DFT code (PAW, 500 eV, Gaussian smearing of 0.1 eV) relaxed 24 to 0.02 eV/Å on a shifted 3×3 k-mesh, and gave the listed sites' values on 6×6. The slab has a dipole correction. Its two ends are held, at the distance that PET-MAD's relaxation or else the clean cell gave, unless r²SCAN's stress across it was over 0.3 GPa and so reset that. HSE06, also in our DFT code, ran on the whole cell at r²SCAN's structures. Its value is its difference from r²SCAN on 4×4, added to r²SCAN's. Taking that on 3×3 instead moves the energies and shifts that are given by up to 0.02 eV. For 3 of HSE06's sites our DFT code warned that a state with a gap or unpaired electrons might lie lower, which wasn't pursued. Band edges are the bulk crystal's in the same functional, placed in the cell by the potential at its atoms. For the lower density, only each region's lowest site, and any undistorted rival of a distorted one, were relaxed again by r²SCAN in a wider cell, with spin where they had it and values on 3×3. The meshes leave a change of under about 0.03 eV between the densities unresolved. A site has spin only where a moment is given. Nothing has spin–orbit coupling.", "check_against_measurements": "This method failed its check against measurements: r²SCAN missed 14 segregation and partition energies at silicides and germanides by 0.46 eV (root mean square), against 0.28 eV for guessing zero, though nearly all of those rest on one study each and about half weren't at equilibrium. Its shifts at the lowest site missed 22 measured changes in the effective barrier, mostly at unknown densities of dopant, by 0.26 eV, against 0.29 eV for guessing no change, and had the right sign for only 11 of the 15 that were 0.1 eV or more. No measurement tested the segregation energy from the semiconductor's interior, which site is lowest, the barriers themselves, or any value in HSE06 or at the lower density.", "numerical_checks": "In 24 cases at contacts, r²SCAN single points in VASP came within 0.08 eV of our DFT code's for one segregation energy each and any shift, and a finer k-mesh moved those by up to 0.04 eV. A longer search found no lower site for that energy but for a form of Se in Si that only a dense sheet can take. A slab thinner by a fifth moved four dopants' energies at one contact by up to 0.07 eV from the semiconductor's interior and 0.13 eV from the metal's.", "limits": "This is one ordered interface at 0 K, with one dopant atom in each cell. It has no steps, dislocations, vacancies, clusters or second phases, which can dominate a real sample, and nothing tests whether so much of the dopant would dissolve.", "interface": "Calculated figures here are r²SCAN's, unless another method is named. WSi₂ (C11b, space group I4/mmm, with a = 3.21 and c = 7.80 Å before straining) is laid with its (110) face on Si(111), and its [0 0 1] direction along the semiconductor's [1 −1 0]. The semiconductor has r²SCAN's own lattice, and the contact is strained to fit it, by −1.3% along that direction and −2.1% across it. That leaves it under a mean compression of 7.7 GPa, which a relaxed film lacks. That stress raises a dopant's energy inside the contact by about 0.24 eV for each 5 Å³ that it adds, and does the opposite for one that shrinks the crystal. This orientation was picked because it fits a small cell, and needn't be the one in which a real film grows. The Si ends in a plane of 4 Si, with 1 bond between those atoms. The next plane has 1 Si, and the one over it 6 Si and 3 W. At the interface, 1 Si lies off the contact's own sites, and is counted with it. The bonds from the semiconductor to the contact, up to 1.2 times the sum of the covalent radii, are 4 Si–W of 2.58 to 2.68 Å and 3 Si–Si of 2.31 to 2.55 Å. The slab has 29 Å of the semiconductor under 16 Å of the contact. The contact's far face is held on the strained crystal's sites, and is bare. Hydrogen closes every bond of the semiconductor's far face. The learned potential PET-MAD searched over where each crystal ends and how the two lie, with single atoms of W and Si added or removed, and r²SCAN relaxed 7 of its lowest structures. The lowest of those was taken. Short anneals with that potential then found no lower arrangement of the same atoms. The search may have missed a lower structure, and kept only abrupt ones, so any mixing or further reaction of the two crystals is left out. The structure wasn't compared with a measured one.", "definitions": "The segregation energy is that of the cell with Sb on the lowest site found at the interface, less that with it on the lowest found in one side's interior, both in place of Si. It is negative where the dopant prefers the interface, which reaches from about 3.9 Å under the boundary to 3.3 Å over it. The boundary is the height at which Si, below, meets WSi₂. The energies in sites count from that lowest site at the interface. Every cell is neutral and has one dopant, so in an interior too the dopants form a sheet. Its carriers can pass to the other side, 1 to 2 nm away, so that reference isn't a bulk crystal's at a set Fermi level. The shift is the doped cell's barrier for electrons less the clean cell's, from the electrostatic potential at the deep atoms of each side, so that it includes any band bending in the first 1 to 2 nm. The barrier for holes changes by as much the other way. A barrier lies between the Fermi level and a band edge of bulk Si, and is negative where the Fermi level is in that band. Sb was also tried in place of W or as an interstitial, with DFT only where the potential put that near the lowest. Sites that replace different atoms are compared at the chemical potentials that the crystals Si and WSi₂ set.", "warnings": ["Some of these results are doubtful; see the notes after them."], "dopant_density_in_1e14_per_cm2": 1.95, "segregation_energy_eV": {"from the interior of Si": {"r2SCAN": -0.63, "HSE06": -0.71}, "from the interior of WSi₂": {"r2SCAN": -2.71, "HSE06": -2.67}}, "electron_barrier_shift_eV": {"r2SCAN": -0.28, "HSE06": -0.38}, "lowest_site_at_the_interface": {"relaxed_in": "r2SCAN", "place": "the second atomic layer of Si", "sort": "in place of Si", "height_over_the_boundary_A": -1.3, "neighbours": "4 Si at 2.55 to 2.63 Å", "replaces_atom": 71}, "partition_energy_eV": {"inside WSi₂ less inside Si": {"r2SCAN": 2.08, "HSE06": 1.96}}, "barriers_eV": {"r2SCAN": {"clean": {"for electrons": 0.31, "for holes": 0.47}, "doped": {"for electrons": 0.03, "for holes": 0.75}}, "HSE06": {"clean": {"for electrons": 0.44, "for holes": 0.72}, "doped": {"for electrons": 0.06, "for holes": 1.1}}}, "at_a_lower_density_in_r2SCAN": {"dopant_density_in_1e14_per_cm2": 0.49, "segregation_energy_eV": {"from the interior of Si": -0.65, "from the interior of WSi₂": -2.72}, "electron_barrier_shift_eV": -0.15, "neighbours_at_the_interface": "4 Si at 2.54 to 2.65 Å"}, "sites": [{"relaxed_in": "r2SCAN", "place": "the interior of Si", "sort": "in place of Si", "height_over_the_boundary_A": -16.2, "neighbours": "4 Si at 2.55 to 2.58 Å", "replaces_atom": 35, "counts_as_the_interface": false, "energy_eV": {"r2SCAN": 0.63, "HSE06": 0.71}, "raises_the_upper_ends_levels_against_the_lowers_by_eV": {"r2SCAN": 0.38}}, {"relaxed_in": "r2SCAN", "place": "the sixth atomic layer of Si", "sort": "in place of Si", "height_over_the_boundary_A": -7.6, "neighbours": "4 Si at 2.55 to 2.58 Å", "replaces_atom": 49, "counts_as_the_interface": false, "energy_eV": {"r2SCAN": 0.57}, "raises_the_upper_ends_levels_against_the_lowers_by_eV": {"r2SCAN": 0.3}}, {"relaxed_in": "r2SCAN", "place": "the third atomic layer of Si", "sort": "in place of Si", "height_over_the_boundary_A": -3.3, "neighbours": "3 Si at 2.55 to 2.58 Å", "replaces_atom": 74, "largest_move_of_another_atom_A": 0.8, "counts_as_the_interface": true, "energy_eV": {"r2SCAN": 0.26, "HSE06": 0.29}, "electron_barrier_shift_eV": {"r2SCAN": -0.25, "HSE06": -0.36}}, {"relaxed_in": "r2SCAN", "place": "the second atomic layer of Si", "sort": "in place of Si", "height_over_the_boundary_A": -1.3, "neighbours": "4 Si at 2.57 to 2.65 Å", "replaces_atom": 75, "counts_as_the_interface": true, "energy_eV": {"r2SCAN": 0.07}, "electron_barrier_shift_eV": {"r2SCAN": -0.28}}, {"relaxed_in": "r2SCAN", "place": "the second atomic layer of Si", "sort": "in place of Si", "height_over_the_boundary_A": -1.3, "neighbours": "4 Si at 2.55 to 2.63 Å", "replaces_atom": 71, "counts_as_the_interface": true, "energy_eV": {"r2SCAN": 0.0, "HSE06": 0.0}, "electron_barrier_shift_eV": {"r2SCAN": -0.28, "HSE06": -0.38}}, {"relaxed_in": "r2SCAN", "place": "the first atomic layer of Si", "sort": "in place of Si", "height_over_the_boundary_A": -0.5, "neighbours": "3 Si at 2.57 to 2.61 Å and 1 W at 2.79 Å", "replaces_atom": 84, "counts_as_the_interface": true, "energy_eV": {"r2SCAN": 0.1}, "electron_barrier_shift_eV": {"r2SCAN": -0.27}}, {"relaxed_in": "r2SCAN", "place": "the first atomic layer of Si", "sort": "in place of Si", "height_over_the_boundary_A": -0.5, "neighbours": "3 Si at 2.54 to 2.62 Å and 1 W at 2.78 Å", "replaces_atom": 80, "counts_as_the_interface": true, "energy_eV": {"r2SCAN": 0.06, "HSE06": 0.14}, "electron_barrier_shift_eV": {"r2SCAN": -0.17, "HSE06": -0.2}}, {"relaxed_in": "r2SCAN", "place": "the interior of WSi₂", "sort": "in place of Si", "height_over_the_boundary_A": 8.9, "neighbours": "5 W at 2.60 to 2.70 Å and 5 Si at 2.63 to 2.74 Å", "replaces_atom": 114, "counts_as_the_interface": false, "energy_eV": {"r2SCAN": 2.71, "HSE06": 2.67}}], "change_in_an_electrons_potential_energy": {"about": "In r²SCAN, with the dopant on that lowest site: the median over the other atoms in slices of 4 Å, against the deep atoms of Si.", "height_over_the_boundary_A": [-29, -26, -22, -17, -13, -10, -6, -2, 2, 6, 10, 15], "eV": [0.0, 0.0, 0.0, 0.0, -0.02, -0.03, -0.07, -0.06, 0.21, 0.22, 0.27, 0.3]}, "structures": {"about": "Cartesian positions in Å, both relaxed in r²SCAN. The doped one has the lowest site at the interface, and began from PET-MAD's relaxed structure. Atoms count from 1.", "cell": [[7.6993, 0.0, 0.0], [-3.8496, 6.6678, 0.0], [0.0, 0.0, 59.8041]], "boundary_z": 37.51, "held_atoms": [1, 2, 8, 9, 15, 16, 22, 23, 29, 30, 31, 32, 119, 120, 121, 122, 123, 124, 131, 132, 133, 134, 135, 136, 143, 144, 145, 146, 147, 148], "clean": ["Si -1.917 3.328 7.995", "Si 0.008 4.440 8.755", "Si 0.008 4.440 11.109", "Si 1.932 5.551 11.896", "Si 1.933 5.552 14.252", "Si -3.842 6.663 15.039", "Si -3.842 6.663 17.396", "Si -3.842 6.662 7.995", "Si 1.932 1.106 8.755", "Si 1.933 1.106 11.110", "Si 3.857 2.218 11.896", "Si 3.858 2.218 14.252", "Si -1.917 3.329 15.039", "Si -1.917 3.329 17.396", "Si 1.932 3.329 7.995", "Si 3.857 4.440 8.755", "Si 3.858 4.440 11.109", "Si -1.917 5.551 11.896", "Si -1.917 5.551 14.253", "Si 0.007 6.663 15.038", "Si 0.007 6.663 17.396", "Si 0.008 6.662 7.995", "Si 5.782 1.106 8.755", "Si 5.782 1.106 11.109", "Si 0.008 2.217 11.896", "Si 0.008 2.218 14.253", "Si 1.932 3.329 15.038", "Si 1.933 3.330 17.395", "H -1.917 3.329 6.500", "H -3.842 6.662 6.500", "H 1.932 3.328 6.500", "H 0.008 6.662 6.501", "Si 1.932 1.108 18.181", "Si 1.932 1.109 20.538", "Si 3.856 2.219 21.325", "Si 3.856 2.220 23.683", "Si -1.920 3.335 24.466", "Si -1.922 3.340 26.822", "Si 0.005 4.444 27.613", "Si 0.004 4.445 29.971", "Si 1.911 5.591 30.746", "Si 0.008 4.441 18.181", "Si 0.008 4.441 20.538", "Si 1.933 5.551 21.326", "Si 1.934 5.550 23.684", "Si -3.841 6.664 24.466", "Si -3.839 6.664 26.823", "Si 1.939 1.096 27.619", "Si 1.947 1.082 29.980", "Si 3.867 2.220 30.745", "Si 5.781 1.107 18.183", "Si 5.781 1.106 20.540", "Si 0.006 2.219 21.325", "Si 0.005 2.219 23.682", "Si 1.929 3.327 24.472", "Si 1.927 3.322 26.831", "Si 3.845 4.443 27.612", "Si 3.831 4.445 29.969", "Si -1.938 5.519 30.772", "Si 3.857 4.441 18.181", "Si 3.858 4.441 20.538", "Si -1.917 5.554 21.322", "Si -1.915 5.556 23.678", "Si 0.010 6.665 24.467", "Si 0.015 6.665 26.824", "Si 5.789 1.119 27.599", "Si 5.799 1.132 29.952", "Si 0.038 2.221 30.750", "Si 1.887 5.627 33.102", "Si 3.840 6.669 33.913", "Si 0.003 0.014 36.265", "Si 1.736 1.448 37.127", "Si 3.879 2.216 33.101", "Si -1.852 3.227 33.946", "Si 5.869 3.005 36.316", "Si -1.022 5.406 37.786", "Si -1.982 5.466 33.137", "Si -0.116 6.657 33.881", "Si 3.622 0.244 36.222", "Si 5.636 0.777 37.225", "Si 0.079 2.212 33.105", "Si 1.988 3.411 33.840", "Si 2.189 3.600 36.156", "Si 4.218 4.480 37.154", "W 4.984 4.603 39.635", "Si 6.257 2.342 39.584", "Si 7.537 0.152 39.631", "W -0.789 5.693 41.884", "Si 0.506 3.461 41.922", "Si 1.779 1.257 41.906", "W 4.990 0.140 44.168", "Si 2.429 4.581 44.174", "Si 3.705 2.371 44.167", "W 4.986 0.156 39.662", "Si 2.445 4.592 39.517", "Si 3.716 2.389 39.593", "W 6.929 1.263 41.903", "Si 4.345 5.689 41.867", "Si 5.622 3.474 41.872", "W 1.144 2.364 44.180", "Si 2.430 0.133 44.178", "Si -0.146 4.594 44.178", "W 1.142 2.345 39.577", "Si 2.429 0.196 39.635", "Si -0.050 4.551 39.697", "W 3.051 3.469 41.887", "Si 4.354 1.252 41.869", "Si 1.788 5.704 41.866", "W 4.992 4.586 44.171", "Si 6.277 2.358 44.178", "Si 7.554 0.147 44.171", "Si 0.308 3.476 37.419", "W 6.917 1.253 46.458", "Si 4.354 5.692 46.459", "Si 5.630 3.482 46.459", "W 1.144 2.364 48.740", "Si 2.431 0.135 48.746", "Si -0.143 4.594 48.747", "W 3.069 3.476 51.020", "Si 4.356 1.247 51.020", "Si 1.782 5.705 51.020", "W 4.994 4.587 53.304", "Si 6.281 2.358 53.304", "Si 7.556 0.148 53.304", "W 3.068 3.476 46.458", "Si 4.355 1.247 46.457", "Si 1.781 5.705 46.459", "W 4.994 4.587 48.739", "Si 6.280 2.358 48.745", "Si 7.556 0.148 48.746", "W -0.780 5.698 51.020", "Si 0.507 3.469 51.020", "Si 1.782 1.260 51.020", "W 4.994 0.142 53.304", "Si 2.431 4.580 53.304", "Si 3.707 2.371 53.304", "W -0.782 5.699 46.459", "Si 0.505 3.470 46.463", "Si 1.782 1.258 46.463", "W 4.994 0.142 48.739", "Si 2.431 4.580 48.745", "Si 3.706 2.371 48.745", "W 6.919 1.253 51.020", "Si 4.356 5.692 51.020", "Si 5.632 3.482 51.020", "W 1.144 2.364 53.304", "Si 2.431 0.135 53.304", "Si -0.143 4.593 53.304"], "doped": ["Si -1.917 3.328 7.866", "Si 0.008 4.440 8.626", "Si 0.008 4.436 10.981", "Si 1.932 5.548 11.768", "Si 1.932 5.545 14.125", "Si -3.843 6.656 14.912", "Si -3.843 6.654 17.269", "Si -3.842 6.662 7.866", "Si 1.932 1.106 8.626", "Si 1.933 1.102 10.981", "Si 3.857 2.214 11.769", "Si 3.857 2.211 14.126", "Si -1.918 3.322 14.913", "Si -1.918 3.319 17.271", "Si 1.932 3.329 7.866", "Si 3.857 4.440 8.626", "Si 3.858 4.436 10.981", "Si -1.917 5.547 11.769", "Si -1.917 5.545 14.126", "Si 0.007 6.656 14.912", "Si 0.007 6.653 17.270", "Si 0.008 6.662 7.866", "Si 5.782 1.106 8.626", "Si 5.782 1.103 10.981", "Si 0.008 2.214 11.768", "Si 0.008 2.211 14.126", "Si 1.932 3.322 14.912", "Si 1.932 3.320 17.270", "H -1.917 3.329 6.371", "H -3.842 6.662 6.371", "H 1.932 3.328 6.371", "H 0.008 6.662 6.371", "Si 1.931 1.097 18.055", "Si 1.930 1.095 20.413", "Si 3.855 2.206 21.197", "Si 3.854 2.204 23.554", "Si -1.925 3.318 24.340", "Si -1.929 3.319 26.697", "Si 0.001 4.424 27.470", "Si 0.001 4.423 29.819", "Si 1.899 5.562 30.617", "Si 0.007 4.431 18.057", "Si 0.006 4.428 20.416", "Si 1.931 5.538 21.204", "Si 1.931 5.534 23.563", "Si -3.844 6.649 24.348", "Si -3.844 6.646 26.707", "Si 1.934 1.077 27.504", "Si 1.942 1.062 29.869", "Si 3.859 2.199 30.642", "Si 5.781 1.096 18.057", "Si 5.780 1.093 20.415", "Si 0.004 2.205 21.202", "Si 0.002 2.203 23.560", "Si 1.929 3.309 24.347", "Si 1.926 3.300 26.706", "Si 3.841 4.423 27.493", "Si 3.827 4.420 29.852", "Si -1.931 5.488 30.641", "Si 3.856 4.431 18.056", "Si 3.856 4.429 20.414", "Si -1.919 5.541 21.200", "Si -1.919 5.541 23.558", "Si 0.007 6.651 24.343", "Si 0.011 6.650 26.701", "Si 5.784 1.101 27.487", "Si 5.791 1.113 29.843", "Si 0.033 2.214 30.626", "Si 1.851 5.578 32.972", "Si 3.839 6.642 33.624", "Sb 0.027 -0.012 36.176", "Si 1.914 1.531 37.175", "Si 3.871 2.192 33.005", "Si -1.867 3.188 33.877", "Si 5.901 2.960 36.258", "Si -1.007 5.410 37.800", "Si -1.953 5.416 33.005", "Si -0.123 6.639 33.792", "Si 3.591 0.174 36.140", "Si 5.491 0.814 37.242", "Si 0.076 2.228 32.983", "Si 1.994 3.385 33.783", "Si 2.162 3.608 36.112", "Si 4.218 4.277 37.215", "W 4.988 4.602 39.631", "Si 6.272 2.349 39.613", "Si 7.536 0.160 39.634", "W -0.788 5.702 41.884", "Si 0.510 3.467 41.926", "Si 1.782 1.262 41.902", "W 4.994 0.146 44.162", "Si 2.432 4.584 44.171", "Si 3.708 2.375 44.167", "W 4.985 0.163 39.656", "Si 2.435 4.610 39.541", "Si 3.725 2.389 39.538", "W 6.930 1.266 41.898", "Si 4.346 5.696 41.872", "Si 5.623 3.480 41.875", "W 1.146 2.368 44.175", "Si 2.433 0.137 44.177", "Si -0.144 4.599 44.181", "W 1.145 2.349 39.559", "Si 2.423 0.191 39.631", "Si -0.054 4.551 39.712", "W 3.055 3.474 41.871", "Si 4.353 1.262 41.862", "Si 1.790 5.705 41.873", "W 4.994 4.590 44.167", "Si 6.279 2.362 44.179", "Si 7.557 0.151 44.175", "Si 0.284 3.470 37.402", "W 6.919 1.256 46.456", "Si 4.356 5.694 46.460", "Si 5.632 3.485 46.460", "W 1.145 2.366 48.739", "Si 2.432 0.136 48.747", "Si -0.142 4.595 48.747", "W 3.069 3.476 51.021", "Si 4.356 1.247 51.021", "Si 1.782 5.705 51.021", "W 4.994 4.587 53.304", "Si 6.281 2.358 53.304", "Si 7.556 0.148 53.304", "W 3.070 3.478 46.456", "Si 4.356 1.250 46.457", "Si 1.783 5.708 46.458", "W 4.995 4.589 48.738", "Si 6.281 2.359 48.746", "Si 7.557 0.150 48.746", "W -0.780 5.698 51.021", "Si 0.507 3.469 51.021", "Si 1.782 1.260 51.021", "W 4.994 0.142 53.304", "Si 2.431 4.580 53.304", "Si 3.707 2.371 53.304", "W -0.780 5.701 46.457", "Si 0.507 3.472 46.464", "Si 1.784 1.261 46.464", "W 4.994 0.143 48.738", "Si 2.432 4.582 48.745", "Si 3.707 2.373 48.745", "W 6.919 1.253 51.021", "Si 4.356 5.692 51.021", "Si 5.632 3.482 51.021", "W 1.144 2.364 53.304", "Si 2.431 0.135 53.304", "Si -0.143 4.593 53.304"]}, "notes_on_the_results": {"warnings": ["In r²SCAN a site in the first atomic layer of Si is only 0.06 eV over the interface's lowest and gives a shift of −0.17 eV, so the shift hangs on which is taken.", "In r²SCAN the Fermi level of the doped cell lies at or past a band edge of Si. Carriers then limit the shift, which depends on the method's gap and the slab's thickness.", "In r²SCAN the fit leaves WSi₂ under a mean pressure of 7.7 GPa, which can move a misfitting dopant's energy there by tenths of an eV from a relaxed film's."]}, "run_times": ["r²SCAN relaxation in our DFT code, 29 runs (148 to 149 atoms): 152 to 400 s each on 16 vCPUs (AMD EPYC).", "search of the dopant's sites with the learned potential PET-MAD (148 atoms): 647 s on 16 vCPUs (AMD EPYC).", "r²SCAN single point in our DFT code, 25 runs (2 to 148 atoms): 3 to 713 s each on 16 vCPUs (AMD EPYC).", "HSE06 single point in our DFT code, 12 runs (148 atoms): 188 to 363 s each on 32 vCPUs (AMD EPYC).", "r²SCAN relaxation in our DFT code, 4 runs (592 atoms): 787 to 1,907 s each on 60 vCPUs (Intel Xeon).", "r²SCAN single point in our DFT code, 4 runs (592 atoms): 526 to 1,031 s each on 60 vCPUs (Intel Xeon).", "run in our DFT code that needed a larger machine (592 atoms): 817 s on 60 vCPUs (Intel Xeon).", "r²SCAN band edges of a bulk crystal in our DFT code, 2 runs (2 atoms): 5 s each on 16 vCPUs (AMD EPYC).", "HSE06 band edges of a bulk crystal in our DFT code (2 atoms): 7 s on 16 vCPUs (AMD EPYC)."]}